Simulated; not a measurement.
{"formula": "SrIr6In6", "space_group": "Immm", "property": "orbital make-up of the electronic states", "method": {"name": "r²SCAN, with Löwdin's projections of the states", "program": "our DFT code", "known_error": "In our tests on 61 crystals, our DFT code and VASP agreed within 0.05 eV on a centre and 1 point on a share nine times in ten, but another choice of orbitals often changes a share by 10 to 60% of itself, and typically moves a centre by 0.1 eV, or by 0.3 for an early metal's d and 0.7 for a metal's p."}, "notes": ["Our DFT code projects the states on free atoms' orbitals, made orthogonal by Löwdin's method, and our own script averages over energy, so counts and shares are approximate.", "A shell's centre is the mean energy of the middle 80% of its filled states, over all its element's atoms, and its marks are the means around their 10% and 90% points. Its count includes its share of the bonds, so a formally empty shell has one too.", "Energies are from the Fermi level, and states are counted down to −12 eV, or −17 for In 5s and In 5p. A shell may have gaps between its marks, so its centre is a mean and needn't be a level. Weight in a distant band can pull a mark far out, and the centre too.", "Densities of states are of both spins, and are converged to about 5%, except beside narrow peaks and in dips. Those at the Fermi level are averaged over about 0.1 eV, so beside a steep edge they take in its tail.", "The rest of the states lies in shells that aren't named, such as most elements' outer s, or in no orbital, as between the atoms. Most metals' empty p shells aren't projected on, so their neighbours' counts and shares take in part of that weight.", "The empty d shell of Sr is projected on for the shares, and not for the counts.", "The d shell of Sr is wide enough to take in part of the neighbours' states, so its weight at the Fermi level can be too high.", "These states are calculated without spin–orbit coupling, which would split In 5p and Ir 5d."], "structure": {"cell": {"a": 5.613, "b": 8.992, "c": 9.673}, "sites": [["Sr", "2a", 0, 0, 0], ["Ir", "4h", 0, 0.2565, 0.5], ["Ir", "8k", 0.25, 0.25, 0.25], ["In", "4g", 0, 0.3396, 0], ["In", "4i", 0, 0, 0.3411], ["In", "4j", 0.5, 0, 0.1766]], "relaxed_in": "r²SCAN", "starting_structure": "a calculated one from the Alexandria database"}, "values": {"filled_shells": {"Ir 5d": {"electrons_per_atom": 8.1, "centre_eV": -2.47, "lower_mark_eV": -4.8, "upper_mark_eV": -0.5}, "In 5s": {"electrons_per_atom": 1.1, "centre_eV": -6.11, "lower_mark_eV": -8.9, "upper_mark_eV": -1.9}, "In 5p": {"electrons_per_atom": 2.1, "centre_eV": -3.72, "lower_mark_eV": -7.6, "upper_mark_eV": -0.9}}, "states_at_the_fermi_level_per_eV_per_atom": 0.73, "mean_states_per_eV_per_atom_in_ranges_from_the_fermi_level": {"−1.5 to 0 eV": 0.92, "−0.3 to 0 eV": 0.68, "0 to 0.3 eV": 0.64, "0 to 1.5 eV": 0.39}, "shares_at_the_fermi_level_percent": {"Ir 5d": 65, "In 5p": 20, "In 5s": 6, "Sr 4d": 4, "the rest": 5}, "states_at_the_fermi_level_per_eV_per_atom_of_its_element": {"Sr 4d": 0.42, "Ir 5d": 1.02, "In 5s": 0.09, "In 5p": 0.31}}, "ground_state": {"method": "r²SCAN", "program": "our DFT code", "energy_above_hull_meV_per_atom": 46, "magnetic_order": "none"}, "notes_on_the_results": {"notes": ["Within 1.5 eV of the Fermi level the density of states, per eV and atom and averaged over about 0.1 eV, is highest (1.60) at −0.55 eV. It stays above half of that from −0.93 to −0.33 eV. Within 1.5 eV of the Fermi level it is lowest (0.14) at the upper end of that range."]}, "run_times": {"this_property": ["Our DFT code, r²SCAN single point with density of states, 2 runs (13 atoms, 8×8×8 k-mesh, 14×14×14 k-mesh for the density of states): 63 to 67 s each on 16 vCPUs (AMD EPYC).", "Of these, the runs added for the analysis of the shells (methods run: r²SCAN) used 18 vCPU-minutes.", "Of these, the runs added for the analysis of the Fermi level (methods run: r²SCAN) used 17 vCPU-minutes.", "A calculation may also rest on runs that weren't added for it."]}}